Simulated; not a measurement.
{"formula": "Ru3Rh", "space_group": "P6_3/mmc", "property": "plasma frequency and Fermi velocity", "method": {"name": "r²SCAN", "program": "The DFT code and BoltzTraP2 26.3.1", "known_error": "In our tests on 28 metals, its plasma frequencies missed the measured ones by 13% in the median and were mostly too high, most of all in the magnets Fe and FeSn, at 1.7 and 2.6 times the measured."}, "notes": ["BoltzTraP2 interpolated the bands from 976 irreducible k-points. The sums over the Fermi surface are at 300 K, without spin–orbit coupling. The plasma frequency is Drude's, unscreened. All electrons are taken to have one mean free path λ, which isn't calculated. Correlations that make electrons heavier are left out."], "values": {"plasma_frequency_eV": 7.5, "rms_fermi_velocity_1e5_m_per_s": 5.9, "resistivity_times_mean_free_path_1e-16_ohm_m2": 5.44, "lowest_plasma_frequency_eV": 7.22, "highest_plasma_frequency_eV": 8.04, "resistivity_times_mean_free_path_along_best_axis_1e-16_ohm_m2": 4.54, "resistivity_times_mean_free_path_along_worst_axis_1e-16_ohm_m2": 6.04}, "structure": {"cell": {"a": 5.409, "c": 4.271}, "sites": [["Ru", "6h", 0.8336, 0.6672, 0.25], ["Rh", "2c", "1/3", "2/3", 0.25]], "relaxed_in": "r²SCAN", "starting_structure": "a calculated one from the Materials Project"}, "ground_state": {"method": "r²SCAN", "program": "dft", "energy_above_hull_meV_per_atom": 12, "magnetic_order": "none"}, "notes_on_the_results": {"notes": ["The plasma frequency is 7.22 eV in the ab plane and 8.04 along c, with a root mean square of 7.50. On their own k-mesh, these sums have 0.84 states per eV and atom at the Fermi level.", "The resistivity times λ is 6.04 × 10⁻¹⁶ Ω m² in the ab plane and 4.54 along c, with a harmonic mean of 5.44."]}, "run_times": {"this_property": ["r²SCAN single point with band energies, 2 runs (8 atoms, 576 k-points): 11 s (bands at 72 k-points) and 17 s (bands at 152 k-points) on 4 vCPUs (AMD EPYC).", "r²SCAN single point with band energies, 5 runs (8 atoms, 576 k-points): from 9 s (bands at 320 k-points) to 18 s (bands at 976 k-points) on 16 vCPUs, summing to 54 s.", "BoltzTraP2, band interpolation and Boltzmann transport, 4 runs (8 atoms): from 11 s (11 bands, 72 irreducible k-points) to 23 s (12 bands, 976 irreducible k-points) on 4 vCPUs (AMD EPYC), summing to 62 s.", "Together these used 20 vCPU-minutes."]}}